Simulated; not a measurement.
{"formula": "Pd3IrSe8", "space_group": "R-3m", "property": "Mössbauer parameters", "of": {"nucleus": "193Ir"}, "method": {"name": "r²SCAN+rVV10", "program": "dft", "known_error": "These runs use's own PAW data, which differ from the ground state's."}, "notes": ["Spin–orbit coupling is left out, which can move the gradients at and beside Ir. In our tests it moved some heavy elements' by next to nothing, and Bi's in Bi₂Se₃ by over half."], "structure": {"cell": {"a": 7.37, "c": 16.496}, "sites": [["Pd", "9d", 0.5, 0, 0.5], ["Ir", "3b", 0, 0, 0.5], ["Se", "6c", 0, 0, 0.2464], ["Se", "18h", 0.1646, 0.8354, 0.5798]], "relaxed_in": "r²SCAN+rVV10", "starting_structure": "a calculated one from the Alexandria database"}, "values": {"sites": {"Ir": {"isomer_shift_mm_per_s": -0.48, "quadrupole_splitting_mm_per_s": 1.79, "Vzz_1e21_V_per_m2": 11.6, "asymmetry": 0, "Vzz_axis": "along c"}}}, "ground_state": {"method": "r²SCAN+rVV10", "program": "dft", "energy_above_hull_meV_per_atom": 50, "magnetic_order": "none"}, "notes_on_the_results": {"notes": ["The parameters are for atoms at rest. Velocities are for the γ ray of 73 keV. The splitting has the sign of eQVzz, for the ground level's tabulated quadrupole moment Q of +751 mb (Stone, IAEA, INDC(NDS)-0833, 2021).", "By Löwdin's projections in the DFT code, Ir's d orbitals hold 7.85 electrons, and dxy + dx²−y² − (dxz + dyz)/2 − dz² is +0.03, with z along the axis of Vzz. These counts move charge from anions to cations, so they compare only between sites with like neighbours, and to about 0.03 electron. A positive imbalance makes Vzz more positive, but uneven p orbitals, which aren't counted, often outweigh it.", "The isomer shift is against Ir metal, from the density at the nucleus by a straight line that is fitted to the measured shifts of 7 sites. So few sites make the known error itself unsure, and five of them are complex ions, which we calculated in salts of our own choice."]}, "run_times": {"this_property": ["r²SCAN+rVV10 single point with electric field gradients (12 atoms, 9×9×9 k-mesh): 67 s on 4 vCPUs (Intel Xeon).", "r²SCAN+rVV10 single point with electric field gradients on a coarser k-mesh as a check (12 atoms, 7×7×7 k-mesh): 48 s on 4 vCPUs (Intel Xeon).", "r²SCAN+rVV10 single point (12 atoms, 7×7×7 k-mesh): 15 s on 16 vCPUs (Intel Xeon).", "Together these used 12 vCPU-minutes."]}}